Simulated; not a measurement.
{"subject": "Diffusion of one Bi adatom at a B step (with a triangular microfacet) of Ti(0001)", "series": ["Adatoms at a B step (with a triangular microfacet) of Ti(0001), in which the adatom changes", "Bi adatoms at a B step (with a triangular microfacet) of metals' close-packed faces, in which the substrate's metal changes"], "substrate": "The cell has Ti₁₀₈ and one adatom, in 8.70 × 20.62 Å at 90°, and is 25.3 Å high. It was cut from the hcp crystal (a = 2.901 Å in PBEsol, and r²SCAN+rVV10's c/a of 1.580), with close-packed rows along x, and its lowest 54 atoms are held. The slab is the vicinal (1 0 -1 8) face, whose straight steps have no kinks and lie only four or five rows apart. In PBEsol the slab's moments of over 0.3 μB are of both signs. The clean slab was relaxed in each semilocal method, also from one random shake, which found nothing lower by over 0.02 eV. No other reconstruction was tried, whatever the real face does.", "method": {"PBEsol": "Plane-wave PAW in the DFT code, with a cutoff of 420 eV (the middle of a smooth one), 4 × 2 k-points shifted off Γ, Gaussian smearing of 0.15 eV extrapolated to zero, and a dipole correction. Spin is collinear, with a free moment. Each site and saddle is converged to 0.03 eV/Å on DFT's own forces, and each saddle's DFT curvature along its path is negative or nearly zero, unless a doubt says otherwise. Forces had an SCF tolerance of 1e-6 eV an atom, which is looser than the default. Each energy had the default, and the program's search for lower electronic states. In a magnetic slab that search keeps the order of the slab's moments.", "r²SCAN+rVV10": "Converged in the same way at its own lattice constant (+0.9%), with a cutoff of 450 eV. Its points began at PBEsol's, and it had no search of its own for other sites or paths.", "RPBE": "Converged in the same way at its own lattice constant (+2.3%), with a cutoff of 420 eV. Its points began at PBEsol's, and it had no search of its own for other sites or paths.", "search": "The learned potential PET-MAD-S v1.6.0, corrected to this case's 49 PBEsol points, proposed the structures. From 21 unlike places it found 7 sites and traced 7 paths between sites, and 4 exchanges with one surface atom, of which DFT followed the lowest if it came within about 0.6 eV of the hops. Every energy here is DFT's, but which sites a saddle joins, and the stability of each point in other directions, rest on that corrected potential.", "left_out": "The energies have no zero-point or thermal part, and no spin–orbit coupling. The cell is neutral, and the surface has no defects but those named."}, "known_errors": ["Against 5 measured barriers along steps, r²SCAN+rVV10's median error is 35% (0.27 eV), and against 10 measured Ehrlich–Schwoebel barriers it is 0.15 eV (120% of their mean size), with 0.68 eV the worst. PBEsol's are 39% and 136%, and RPBE's 30% and 98%. Always guessing the median measured value would err by 18% and 0.05 eV (44%), so both miss our marks. It was noticed afterwards that one measured descent probably counts from a trap at the step's brink. Counted so, r²SCAN+rVV10's median error falls to 0.10 eV (85%), which still misses. Real steps have kinks, at which descent can be easier. On flat faces, mostly of metals, r²SCAN+rVV10's barriers have a median error of 26% against 87 measurements, which misses our mark of 20%.", "Against 26 measured adsorption energies of metal atoms, nearly all on metals, r²SCAN+rVV10's median error is 26% (0.53 eV; always guessing the measured median gives 15%), and it binds too strongly in 21. That misses our mark of 10%.", "A harder search from other starts, begun on another potential, was made for 7 random cases of this sort (1 slower one had not ended, and may do worse). It changed none of 27 barriers by over 0.03 eV, and 1 more had a value in only one of the searches. Rearranged structures are only met by chance, and it met one over 0.1 eV below the usual search's lowest in none of those cases.", "In 4 random cases at steps, one more layer with a finer k-mesh and more vacuum changed barriers by a mean of 0.02 eV (4% of their mean size) and at most 0.05 eV, and adsorption energies by a mean of 0.01 eV (1% or less of their mean size) and at most 0.01 eV. It changed one case's Ehrlich–Schwoebel barriers by more, from +0.09 to -0.06 eV by a hop, and from -0.07 to -0.16 by exchange. Wider terraces weren't tried. "], "meanings": "An adsorption energy is from the clean slab and the free atom, and is negative where the atom binds. The terrace's hop runs along the step, between the first and second rows behind the edge's own. A barrier for descending counts from the lowest site at the brink, or from the terrace's if the brink has none. An Ehrlich–Schwoebel barrier is the descent's saddle less that of the terrace's hop. In an exchange the adatom takes the place of an atom of the edge, and pushes it out to the step's foot. Exchange on the terrace and along the foot isn't covered, though on some (100) faces it is the terrace's easier move.", "doubts": ["Some of these results are doubtful; see the notes after them."], "energies_eV": {"barrier for hopping on the terrace": {"PBEsol": 0.058, "r²SCAN+rVV10": 0.064, "RPBE": 0.055}, "barrier for hopping along the step's foot": {"PBEsol": 0.088, "r²SCAN+rVV10": 0.067, "RPBE": 0.144}, "barrier for descending by a hop": {"PBEsol": 0.928, "r²SCAN+rVV10": 0.918, "RPBE": 0.761}, "Ehrlich–Schwoebel barrier, by a hop": {"PBEsol": 0.933, "r²SCAN+rVV10": 0.695, "RPBE": 0.707}, "barrier for descending by exchange": {"PBEsol": 0.023, "r²SCAN+rVV10": 0.189, "RPBE": 0.092}, "Ehrlich–Schwoebel barrier, by exchange": {"PBEsol": 0.028, "r²SCAN+rVV10": -0.034, "RPBE": 0.039}, "energy at the step's foot, from the terrace": {"PBEsol": -0.446, "r²SCAN+rVV10": -0.534, "RPBE": -0.378}, "adsorption energy at the step's foot": {"PBEsol": -4.945, "r²SCAN+rVV10": -4.616, "RPBE": -4.004}}, "agreement_between_methods": ["The barrier for hopping along the step's foot spans 0.077 eV among these 3 methods, or 77% of their mean size.", "They disagree on the sign of the Ehrlich–Schwoebel barrier, by exchange.", "The adsorption energy at the step's foot spans 0.941 eV among these 3 methods, or 21% of their mean size.", "Of descent by a hop and descent by exchange, descent by exchange is lower in PBEsol, r²SCAN+rVV10 and RPBE."], "rates_per_second": {"about": "At 25, 100, 250 and 400 °C, for crossing one copy of that saddle from the site that its barrier counts from, by transition-state theory with no tunnelling or recrossing. Every method takes PBEsol's prefactors, which treat the adatom alone, on a held slab, as a quantum harmonic oscillator. The prefactors haven't been checked against measurements, and an error of 0.1 eV in a barrier changes a rate 49-fold at 25 °C and 5.6-fold at 400 °C.", "hopping on the terrace": {"prefactor": "1.4e12, 1.4e12, 1.4e12, 1.4e12 (assumed to be that for hopping along the step's foot, so these rates may be tenfold off or more)", "note": "The barrier is under 3 kT from 25 °C in PBEsol, r²SCAN+rVV10 and RPBE. The motion is then no longer by separate hops, and the rate is only a scale.", "PBEsol": "1.5e11, 2.4e11, 4.0e11, 5.3e11", "r²SCAN+rVV10": "1.2e11, 2.0e11, 3.5e11, 4.8e11", "RPBE": "1.7e11, 2.6e11, 4.3e11, 5.6e11", "fastest_over_slowest": "1.4, 1.3, 1.2, 1.2"}, "hopping along the step's foot": {"prefactor": "1.4e12, 1.4e12, 1.4e12, 1.4e12 (from vibrations of 1.8, 2.2 and 2.7 THz at the site, and 2.4 and 3.0 THz across the saddle)", "note": "The barrier is under 3 kT from 25 °C in r²SCAN+rVV10, and from 100 °C in PBEsol, and from 400 °C in RPBE. The motion is then no longer by separate hops, and the rate is only a scale.", "PBEsol": "4.7e10, 9.3e10, 2.0e11, 3.2e11", "r²SCAN+rVV10": "1.1e11, 1.8e11, 3.3e11, 4.5e11", "RPBE": "5.3e9, 1.6e10, 5.9e10, 1.2e11", "fastest_over_slowest": "20, 11, 5.5, 3.8"}, "descending by a hop": {"prefactor": "8.2e11, 8.2e11, 8.2e11, 8.2e11 (from vibrations of 1.2, 1.8 and 3.0 THz at the site, and 2.6 and 2.9 THz across the saddle)", "PBEsol": "1.7e-4, 2.4e-1, 9.4e2, 9.2e4", "r²SCAN+rVV10": "2.5e-4, 3.3e-1, 1.2e3, 1.1e5", "RPBE": "1.1e-1, 4.3e1, 3.8e4, 1.6e6", "fastest_over_slowest": "6.7e2, 1.8e2, 41, 18"}, "descending by exchange": {"prefactor": "1.4e12, 1.4e12, 1.4e12, 1.4e12 (assumed to be that for hopping along the step's foot, so these rates may be tenfold off or more)", "note": "The barrier is under 3 kT from 25 °C in PBEsol, and from 100 °C in RPBE. The motion is then no longer by separate hops, and the rate is only a scale.", "PBEsol": "5.9e11, 7.1e11, 8.7e11, 9.7e11", "r²SCAN+rVV10": "9.2e8, 4.0e9, 2.2e10, 5.5e10", "RPBE": "4.0e10, 8.3e10, 1.9e11, 3.0e11", "fastest_over_slowest": "6.4e2, 1.7e2, 40, 17"}}, "sites_and_saddles_in_PBEsol": {"terrace site": {"nearest_neighbours_A": "1 Ti at 2.81, 1 Ti at 2.86, 1 Ti at 2.87", "distance_beyond_the_edge's_row_A": -3.99, "height_over_the_edge's_row_A": 2.39, "most_displaced_atom_of_the_slab": "Ti, by 0.10 Å", "adatom's_Hirshfeld_moment_muB_along_the_top_layer's": 0.0, "change_in_the_work_function_eV": 0.05, "atoms_around_the_adatom_A": "Bi 0.00 0.00 0.00; Ti -0.01 2.05 -1.93; Ti 1.41 -0.58 -2.42; Ti -1.42 -0.58 -2.42; Ti 2.89 1.95 -1.79; Ti -2.91 1.95 -1.79"}, "saddle on the terrace": {"energy_over_the_terrace_site_eV": 0.058, "nearest_neighbours_A": "1 Ti at 2.77, 2 Ti at 2.90", "distance_beyond_the_edge's_row_A": -3.7, "height_over_the_edge's_row_A": 2.29, "most_displaced_atom_of_the_slab": "Ti, by 0.23 Å", "adatom's_Hirshfeld_moment_muB_along_the_top_layer's": 0.0, "change_in_the_work_function_eV": 0.04, "adatom's_rough_share_of_the_motion_along_the_path": 0.72, "atoms_around_the_adatom_A": "Bi 0.00 0.00 0.00; Ti 0.00 -1.00 -2.59; Ti 1.46 1.70 -1.85; Ti -1.46 1.70 -1.85; Ti 2.79 -0.90 -2.25; Ti -2.80 -0.90 -2.25"}, "site at the brink": {"energy_over_the_terrace_site_eV": 0.063, "nearest_neighbours_A": "1 Ti at 2.79, 1 Ti at 2.85, 1 Ti at 3.01, 1 Ti at 3.09", "distance_beyond_the_edge's_row_A": -1.21, "height_over_the_edge's_row_A": 2.18, "most_displaced_atom_of_the_slab": "Ti, by 0.35 Å", "adatom's_Hirshfeld_moment_muB_along_the_top_layer's": 0.01, "change_in_the_work_function_eV": 0.12, "atoms_around_the_adatom_A": "Bi 0.00 0.00 0.00; Ti 0.72 -1.02 -2.49; Ti -0.94 1.93 -1.88; Ti 1.81 1.56 -1.82; Ti -2.13 -0.69 -2.12; Ti 3.55 -0.76 -2.17"}, "saddle of the descent by a hop": {"energy_over_the_terrace_site_eV": 0.991, "nearest_neighbours_A": "2 Ti at 2.70", "distance_beyond_the_edge's_row_A": 0.73, "height_over_the_edge's_row_A": 1.66, "most_displaced_atom_of_the_slab": "Ti, by 0.49 Å", "adatom's_Hirshfeld_moment_muB_along_the_top_layer's": 0.0, "change_in_the_work_function_eV": 0.18, "adatom's_rough_share_of_the_motion_along_the_path": 0.94, "atoms_around_the_adatom_A": "Bi 0.00 0.00 0.00; Ti 1.85 -0.49 -1.91; Ti -1.92 -0.45 -1.85; Ti -0.06 -2.57 -2.09; Ti -0.05 0.62 -3.50; Ti 1.42 3.08 -3.02; Ti -1.52 3.08 -3.03"}, "saddle of the descent by exchange": {"energy_over_the_terrace_site_eV": 0.086, "nearest_neighbours_A": "1 Ti at 2.80, 1 Ti at 2.82, 1 Ti at 2.99, 1 Ti at 3.07", "distance_beyond_the_edge's_row_A": -1.08, "height_over_the_edge's_row_A": 2.1, "most_displaced_atom_of_the_slab": "Ti, by 0.63 Å", "adatom's_Hirshfeld_moment_muB_along_the_top_layer's": 0.0, "change_in_the_work_function_eV": 0.11, "adatom's_rough_share_of_the_motion_along_the_path": 0.26, "atoms_around_the_adatom_A": "Bi 0.00 0.00 0.00; Ti -0.54 2.14 -1.73; Ti 1.02 -1.15 -2.36; Ti -1.88 -0.93 -2.13; Ti 2.10 1.38 -1.77; Ti -3.28 1.51 -1.79; Ti -0.44 0.26 -4.07"}, "site at the step's foot": {"energy_over_the_terrace_site_eV": -0.446, "nearest_neighbours_A": "2 Ti at 2.88, 2 Ti at 2.93, 1 Ti at 3.06", "distance_beyond_the_edge's_row_A": 2.51, "height_over_the_edge's_row_A": 0.33, "most_displaced_atom_of_the_slab": "Ti, by 0.08 Å", "adatom's_Hirshfeld_moment_muB_along_the_top_layer's": 0.0, "change_in_the_work_function_eV": 0.11, "atoms_around_the_adatom_A": "Bi 0.00 0.00 0.00; Ti -1.51 1.11 -2.18; Ti 1.51 1.11 -2.18; Ti -1.52 -2.36 -0.85; Ti 1.52 -2.36 -0.85; Ti 0.00 -1.31 -2.76; Ti 0.00 3.65 -1.60"}, "saddle along the step's foot": {"energy_over_the_terrace_site_eV": -0.358, "nearest_neighbours_A": "1 Ti at 2.71, 1 Ti at 2.81, 2 Ti at 3.13", "distance_beyond_the_edge's_row_A": 2.45, "height_over_the_edge's_row_A": 0.17, "most_displaced_atom_of_the_slab": "Ti, by 0.48 Å", "adatom's_Hirshfeld_moment_muB_along_the_top_layer's": 0.0, "change_in_the_work_function_eV": 0.04, "adatom's_rough_share_of_the_motion_along_the_path": 0.84, "atoms_around_the_adatom_A": "Bi 0.00 0.00 0.00; Ti 0.00 1.46 -2.28; Ti 0.00 -2.75 -0.60; Ti -1.42 -1.30 -2.48; Ti 1.42 -1.30 -2.48; Ti -2.86 1.06 -1.90; Ti 2.86 1.06 -1.90; Ti -2.95 -2.40 -0.65; Ti 2.95 -2.40 -0.65"}}, "clean_surface": {"work_function_eV": {"PBEsol": 4.04, "r²SCAN+rVV10": 3.88, "RPBE": 3.73}, "largest_Hirshfeld_moment_of_an_atom_muB": {"PBEsol": 0.6, "r²SCAN+rVV10": 1.8, "RPBE": 1.23}}, "free_atom": {"moment_muB": {"PBEsol": 3.0, "r²SCAN+rVV10": 3.0, "RPBE": 3.0}}, "notes_on_the_results": {"doubts": ["For the saddle on the terrace and site at the brink, the program warned in PBEsol that it couldn't confirm the electronic state as the lowest."]}, "run_times": ["r²SCAN+rVV10 relaxation of a bulk metal in the DFT code (2 atoms): 12 s on 8 vCPUs (AMD EPYC).", "r²SCAN+rVV10 relaxation of a clean slab (108 atoms): 9,922 s on 16 vCPUs (AMD EPYC).", "PBEsol relaxation of a bulk metal in the DFT code (2 atoms): 9 s on 8 vCPUs (AMD EPYC).", "PBEsol relaxation of a clean slab, 2 runs (108 atoms): 1,695 to 2,604 s each on 16 vCPUs (AMD EPYC, Intel Xeon).", "search for sites and paths on the learned potential PET-MAD-S v1.6.0 (109 atoms): 431 s on 8 vCPUs (Intel Xeon).", "PBEsol single points that steer the search in the DFT code, 8 runs (109 atoms): 31 to 68 s each on one H100.", "search for sites and paths on the learned potential PET-MAD-S v1.6.0, corrected to the DFT points so far, 5 runs (109 atoms): 405 to 852 s each on 8 vCPUs (AMD EPYC, Intel Xeon).", "PBEsol points that settle a minimum, and its search for lower states, in the DFT code, 5 runs (109 atoms): 76 to 118 s each on one H100.", "PBEsol points that settle a saddle, and its search for lower states, in the DFT code, 6 runs (109 atoms): 82 to 139 s each on one H100.", "PBEsol single point of a clean slab, with the search for lower states, in the DFT code (108 atoms): 4,026 s on 16 vCPUs (Intel Xeon 6975P-C).", "PBEsol states of a free atom in the DFT code (1 atoms): 13 s on 8 vCPUs (AMD EPYC).", "PBEsol single points for the adatom's vibrations in the DFT code, 6 runs (109 atoms): 53 to 70 s each on one H100.", "r²SCAN+rVV10 single point of a clean slab, with the search for lower states, in the DFT code (108 atoms): 2,130 s on 16 vCPUs (AMD EPYC).", "r²SCAN+rVV10 states of a free atom in the DFT code (1 atoms): 44 s on 8 vCPUs (AMD EPYC).", "r²SCAN+rVV10 points that settle a saddle, and its search for lower states, in the DFT code, 6 runs (109 atoms): 103 to 203 s each on one H100.", "r²SCAN+rVV10 points that settle a minimum, and its search for lower states, in the DFT code, 4 runs (109 atoms): 100 to 170 s each on one H100.", "RPBE relaxation of a bulk metal in the DFT code (2 atoms): 9 s on 8 vCPUs (AMD EPYC).", "RPBE relaxation of a clean slab, 2 runs (108 atoms): 930 to 3,519 s each on 16 vCPUs (Intel Xeon).", "RPBE single point of a clean slab, with the search for lower states, in the DFT code (108 atoms): 2,625 s on 16 vCPUs (AMD EPYC 9755).", "RPBE states of a free atom in the DFT code (1 atoms): 14 s on 8 vCPUs (AMD EPYC).", "RPBE points that settle a saddle, and its search for lower states, in the DFT code, 6 runs (109 atoms): 55 to 134 s each on one H100.", "RPBE points that settle a minimum, and its search for lower states, in the DFT code, 4 runs (109 atoms): 61 to 82 s each on one H100."]}